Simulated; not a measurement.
{"formula": "Fe15Pd", "space_group": "Pm-3m", "property": "plasma frequency and Fermi velocity", "method": {"name": "r²SCAN", "program": "The DFT code and BoltzTraP2 26.3.1", "known_error": "In our tests on 28 metals, its plasma frequencies missed the measured ones by 13% in the median and were mostly too high, most of all in the magnets Fe and FeSn, at 1.7 and 2.6 times the measured."}, "notes": ["BoltzTraP2 interpolated the bands from 280 irreducible k-points. The sums over the Fermi surface are at 300 K, without spin–orbit coupling. The plasma frequency is Drude's, unscreened. All electrons are taken to have one mean free path λ, which isn't calculated. Correlations that make electrons heavier are left out.", "These are the figures of the magnetic order that is given, and can change much with that order.", "The remaining notes are on the crystal's structure and ground state.", "r²SCAN puts the magnetic metals Cr, Fe and Co too low in energy beside many of their compounds, so one that has been made can seem unstable, most of all where that element is among its competing phases.", "r²SCAN can give a metal moments that are too large, or that the real one lacks, and can choose the wrong order."], "values": {"plasma_frequency_eV": 5.65, "rms_fermi_velocity_1e5_m_per_s": 4.75, "resistivity_times_mean_free_path_1e-16_ohm_m2": 9.86, "spin_polarisation_of_current_percent": 52}, "structure": {"cell": {"a": 5.763}, "sites": [["Fe", "1a", 0, 0, 0], ["Fe", "3c", 0, 0.5, 0.5], ["Fe", "3d", 0.5, 0, 0], ["Fe", "8g", 0.2455, 0.2455, 0.2455], ["Pd", "1b", 0.5, 0.5, 0.5]], "relaxed_in": "r²SCAN", "starting_structure": "a calculated one, made by putting other elements into a structure from the Materials Project or the Crystallography Open Database and relaxing it with the learned potential PET-OMat"}, "ground_state": {"method": "r²SCAN", "program": "dft", "energy_above_hull_meV_per_atom": 1, "magnetic_order": "ferromagnetic"}, "notes_on_the_results": {"notes": ["The mean plasma frequency is 4.93 eV for the majority spin and 2.76 eV for the minority spin, which add in squares. In these sums the two spins have 0.12 and 0.53 states per eV and atom, with root-mean-square velocities of 9.69 and 2.56 × 10⁵ m/s. With one relaxation time, the current's spin polarisation is 52%, in favour of the majority spin."]}, "run_times": {"this_property": ["r²SCAN single point with band energies, 11 runs (16 atoms, 1,024 k-points, spin-polarised): from 24 s (bands at 28 k-points) to 54 s (bands at 160 k-points) on 16 vCPUs (AMD EPYC), summing to 7.3 min.", "BoltzTraP2, band interpolation and Boltzmann transport, 4 runs (16 atoms, 30 bands): from 28 s (28 irreducible k-points) to 39 s (280 irreducible k-points) on 4 vCPUs (AMD EPYC), summing to 2.3 min.", "Together these used 2.1 vCPU-hours."]}}